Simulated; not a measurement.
{"formula": "SrCuTeF", "space_group": "P4/nmm", "property": "Seebeck coefficient against doping and temperature", "of": {"carriers": "holes"}, "method": {"name": "Boltzmann equation at a constant relaxation time, on HSE06's bands with spin–orbit coupling, as our own script fitted them to its levels and r²SCAN's", "program": "The DFT code and BoltzTraP2 26.3.1"}, "notes": ["BoltzTraP2 interpolated the bands from 171 k-points that symmetry leaves distinct, and misses further points near the edges by about 1 meV.", "Each mass is that of one parabolic band with as many holes and the same conductivity or Seebeck coefficient.", "While one sign of carrier conducts, the coefficient depends on how the relaxation time changes with energy, and not on its length. The second set of values has scattering in proportion to the density of states, which in doped crystals missed measurements by more, nearly always falling short, and sometimes had the wrong sign.", "Doping only moves the Fermi level in the static crystal's bands, which is crude at 10²¹ per cm³. Phonon drag and polarons are left out, and whether the crystal can be so doped or so heated isn't calculated.", "The remaining notes are on the crystal's structure and ground state.", "r²SCAN puts Cu's and Ag's filled d levels too high, so such a compound's gap is typically 0.6 to 1.1 eV too narrow, and can close.", "With spin–orbit coupling a gap in r²SCAN is usually too narrow, so it needn't be nearer the real one than the gap without."], "caution": "Some of these results are doubtful; see the notes after them.", "values": {"net_doping_per_cm3": [1e+18, 1e+19, 1e+20, 1e+21], "seebeck_coefficient_microvolt_per_K": {"300 K": [485, 288, 105, 41], "600 K": [570, 373, 187, 78], "900 K": [636, 438, 249, 109]}, "seebeck_coefficient_with_scattering_by_density_of_states_microvolt_per_K": {"300 K": [454, 258, 75, 19], "600 K": [523, 325, 134, 36], "900 K": [572, 374, 182, 57]}, "seebeck_coefficient_by_axis_microvolt_per_K": {"a": {"300 K": [485, 288, 105, 41], "600 K": [570, 373, 187, 78], "900 K": [636, 438, 249, 108]}, "c": {"300 K": [385, 187, 43, 100], "600 K": [539, 348, 223, 151], "900 K": [702, 508, 341, 181]}}, "conductivity_over_relaxation_time_1e18_per_ohm_m_s": {"300 K": [0.05, 0.49, 4.3, 29], "600 K": [0.041, 0.41, 3.8, 29], "900 K": [0.036, 0.36, 3.4, 28]}, "conductivity_over_relaxation_time_by_axis_1e18_per_ohm_m_s": {"a": {"300 K": [0.075, 0.74, 6.5, 44], "600 K": [0.062, 0.62, 5.7, 43], "900 K": [0.054, 0.54, 5.2, 42]}, "c": {"300 K": [0.0002, 0.0018, 0.0053, 0.095], "600 K": [9.2e-05, 0.00087, 0.0065, 0.12], "900 K": [8.8e-05, 0.00087, 0.0085, 0.14]}}, "fermi_level_below_the_valence_band_top_eV": {"300 K": [-0.09, -0.03, 0.06, 0.3], "600 K": [-0.23, -0.11, 0.03, 0.29], "900 K": [-0.39, -0.21, -0.02, 0.27]}, "conductivity_mass_in_electron_masses": {"300 K": [0.57, 0.57, 0.65, 0.97], "600 K": [0.68, 0.69, 0.74, 0.98], "900 K": [0.78, 0.78, 0.82, 0.99]}, "seebeck_mass_in_electron_masses": {"300 K": [0.94, 0.92, 0.82, 1.4], "600 K": [0.91, 0.91, 0.92, 1.4], "900 K": [1.0, 1.0, 1.0, 1.3]}, "highest_power_factor_over_relaxation_time_1e10_W_per_m_K2_s": {"300 K": 5.6, "600 K": 18, "900 K": 33}, "doping_at_that_power_factor_per_cm3": {"300 K": 4e+19, "600 K": 1e+21, "900 K": 1e+21}, "seebeck_coefficient_at_that_power_factor_microvolt_per_K": {"300 K": 167, "600 K": 78, "900 K": 109}, "with_a_coefficient_of_at_least_100_microvolt_per_K": {"highest_power_factor_over_relaxation_time_1e10_W_per_m_K2_s": {"600 K": 16}, "doping_at_that_power_factor_per_cm3": {"600 K": 5e+20}, "seebeck_coefficient_at_that_power_factor_microvolt_per_K": {"600 K": 100}}, "gap_of_these_bands_eV": 2.35}, "structure": {"origin_choice": 2, "cell": {"a": 4.24, "c": 9.206}, "sites": [["Sr", "2c", 0.25, 0.25, 0.3542], ["Cu", "2a", 0.75, 0.25, 0], ["Te", "2c", 0.25, 0.25, 0.8262], ["F", "2b", 0.75, 0.25, 0.5]], "relaxed_in": "r²SCAN", "starting_structure": "a calculated one from the Materials Project"}, "ground_state": {"method": "r²SCAN", "program": "dft", "energy_above_hull_meV_per_atom": 11, "magnetic_order": "none"}, "notes_on_the_results": {"notes": ["The bands are r²SCAN's, corrected by a fit to HSE06's own levels at 52 k-points. Near the edges the fit misses a point that is left out of it by about 7 meV, on average.", "The bands have a gap of 2.35 eV, against a gap of 1.69 eV in r²SCAN with spin–orbit coupling.", "Within 0.3 eV of their top, the valence bands have maxima at Γ (one valley).", "The values without an axis are for grains of all orientations side by side. It can conduct under 5% as well along c as it does at best, so the coefficient there is of little use.", "The highest power factor is sought among the dopings of 10¹⁷ to 10²¹ per cm³ that give the coefficient the carriers' own sign, and leave the Fermi level within 0.5 eV of the gap. At 600 and 900 K it is still rising at one of those limits. At 600 K its coefficient is under 100 μV/K in size, so the carriers' own conduction of heat would leave a poor thermoelectric."], "on_the_method": {"known_error": "In our only tests with gaps over 1 eV in r²SCAN, on three oxides and TiCoSb, whose gaps reach 2.2 eV, it fell short of all 14 measured coefficients, typically by a third."}}, "run_times": {"this_property": ["r²SCAN+SOC single point with band energies, 3 runs (8 atoms, 64 k-points): from 11 s (bands at 40 k-points) to 16 s (bands at 72 k-points) on 16 vCPUs (AMD EPYC), summing to 42 s.", "r²SCAN+SOC single point with band energies, 3 runs (8 atoms, 64 k-points): from 15 s (bands at 7 k-points) to 19 s (bands at 10 k-points) on 4 vCPUs (AMD EPYC), summing to 50 s.", "Gaussian-process model of a hybrid's correction to the bands, 4 runs: 1 to 2 s each on 4 vCPUs (AMD EPYC), summing to 6 s.", "HSE06+SOC single point with band energies, 3 runs (8 atoms, 32 k-points, light settings): from 90 s (bands at 12 k-points) to 94 s (bands at 18 k-points) on 16 vCPUs (AMD EPYC), summing to 4.6 min.", "BoltzTraP2, band interpolation and Boltzmann transport (8 atoms, 7 bands, 171 irreducible k-points): 4 s on 4 vCPUs (AMD EPYC).", "BoltzTraP2, band interpolation and search for valleys (8 atoms, 7 bands, 171 irreducible k-points): 3 s on 4 vCPUs (AMD EPYC).", "Together these used 89 vCPU-minutes."]}}